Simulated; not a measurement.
{"formula": "CdSe", "space_group": "P4_2/mnm", "property": "band gap under pressure", "method": {"name": "r²SCAN+rVV10, from cells of slightly less and more volume with the shape and atoms relaxed, at 0 K", "program": "dft", "known_error": "In our tests of r²SCAN on nine mostly stiff crystals without moments, the gap's dE/d ln V was on average 1.0 eV from the measured one and its dE/dP 7 meV per GPa, though a soft crystal's error per GPa can be many times that."}, "notes": ["The remaining notes are on the crystal's structure and ground state.", "The gap in r²SCAN+rVV10 is typically 20 to 30% too narrow, by our tests."], "caution": "Some of these results are doubtful; see the notes after them.", "values": {"gap_slope_with_pressure_meV_per_GPa": 32.9, "gap_slope_with_log_volume_eV": -1.55, "least_direct_gap_slope_with_log_volume_eV": -1.55, "hydrostatic_bulk_modulus_GPa": 47.0}, "measured": ["Measured on CdSe (wurtzite, P63mc): bulk modulus 53 GPa.", "Measured on CdSe (P63mc): bulk modulus 53 GPa.", "Measured on CdSe (P63mc): pressure slope of the gap 50 meV/GPa.", "Measured on CdSe (P63mc): pressure slope of the gap 50 meV/GPa (direct gap)."], "structure": {"cell": {"a": 7.388, "c": 4.371}, "sites": [["Cd", "4f", 0.1769, 0.1769, 0], ["Se", "4g", 0.1857, 0.8143, 0]], "relaxed_in": "r²SCAN+rVV10", "starting_structure": "a calculated one from the Alexandria database"}, "ground_state": {"method": "r²SCAN+rVV10", "program": "dft", "energy_above_hull_meV_per_atom": 48, "band_gap_eV": 1.18, "magnetic_order": "none"}, "notes_on_the_results": {"notes": ["With 2% less and more volume (steps of 0.02 in ln V), and the shape and atoms relaxed, the pressure changes by +0.97 and −0.91 GPa, which is a bulk modulus of 47.0 GPa. Each 1% of volume changes a by 0.47% and c by 0.05%.", "The r²SCAN+rVV10 gap changes by +31 meV when squeezed and by −31 meV when stretched, so dE/d ln V is −1.55 eV and dE/dP is 32.9 meV per GPa.", "The gap stays direct, so the least direct gap has nearly the same slope.", "Its elastic constants didn't settle whether the structure is mechanically stable, and these results are for it with its symmetry kept.", "The remaining notes are on the crystal's structure and ground state.", "The crystal lies 48 meV per atom above another structure of this formula, a measured one (COD 9016056) in space group P6_3mc."]}, "run_times": {"this_property": ["r²SCAN+rVV10 relaxation in a fixed cell, 5 runs (8 atoms, 160 k-points): from 7 s (1 step) to 12 s (4 steps) on 16 vCPUs (AMD EPYC), summing to 45 s.", "r²SCAN+rVV10 single point with band energies, 3 runs (8 atoms, bands at 31 k-points): from 9 s to 12 s (both of those: 54 k-points) on 4 vCPUs (AMD EPYC), summing to 31 s.", "Together these used 14 vCPU-minutes."]}}